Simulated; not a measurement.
{"formula": "Tb4CoCd", "space_group": "F-43m", "property": "Bader charges", "method": {"name": "r²SCAN, with Bader's analysis of the density", "program": "our DFT code", "known_error": "In our tests on ten compounds of lanthanides with 4f in the core, our DFT code's charge on the lanthanide was 0.03 to 0.08 e higher than VASP's, and no other element's differed by more."}, "notes": ["Sites are numbered by element in the order of the structure's list, and are given only where an element's atoms differ by 0.05 e or more.", "A Bader charge is not an oxidation state: in a salt it's usually smaller, and in an alloy it also counts how the atoms share the space.", "Our own script averages the atoms' charges, and gives any maximum of the density on a bond between two like atoms of a non-metal or metalloid to those atoms.", "Electrons between the atoms, as in an electride, count as an atom's unless the density has a maximum there.", "The remaining notes are on the crystal's structure and ground state.", "Tb is calculated as trivalent, with its 4f electrons held in the core, so their moment and levels are left out. Its PAW file is pslibrary's, regenerated with an added f projector that was set by agreement with VASP."], "values": {"mean_charges_e": {"Tb": 0.87, "Co": -2.07, "Cd": -1.3}, "charges_of_unlike_sites_e": {"Tb1": 1.04, "Tb2": 0.72, "Tb3": 0.9}, "mean_basin_volumes_Å3": {"Tb": 23.1, "Co": 26.3, "Cd": 30.8}, "electrons_outside_the_atoms_per_formula_unit": null}, "structure": {"cell": {"a": 13.395}, "sites": [["Tb", "16e", 0.0965, 0.0965, 0.0965], ["Tb", "24f", 0.3109, 0, 0], ["Tb", "24g", 0.5613, 0.25, 0.25], ["Co", "16e", 0.8905, 0.8905, 0.8905], ["Cd", "16e", 0.3297, 0.3297, 0.3297]], "relaxed_in": "r²SCAN", "starting_structure": "a calculated one from the Materials Project"}, "ground_state": {"method": "r²SCAN", "program": "our DFT code", "energy_above_hull_meV_per_atom": 0, "magnetic_order_without_4f_moments": "none"}, "notes_on_the_results": {"notes": ["The density has maxima away from the nuclei, whose electrons belong to no atom.", "Some maxima of the density away from the nuclei are so faint that a small change of the density could remove them, so we give no value for the electrons outside the atoms. Summed over a formula unit's atoms, the charges equal the number of those electrons, so the mean charges share that doubt.", "The remaining notes are on the crystal's structure and ground state.", "In r²SCAN the crystal came out without moments, but a metal with much Tb can have a lower state with weak 5d moments, as the element has. Its formation energy, and any height above the hull, would then be slightly too high."]}, "run_times": {"this_property": ["Our DFT code, r²SCAN single point with Bader charges (24 atoms, 6×6×6 k-mesh): 49 s on 16 vCPUs (AMD EPYC)."]}}